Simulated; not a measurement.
{"formula": "PaCuP2", "space_group": "I4/mmm", "property": "optical response and colour of a metal", "method": {"name": "r²SCAN", "program": "dft", "known_error": "In our tests on 21 metals, its reflectance near 633 nm missed the measured one by 4 percentage points in the median, but by 19 to 28 in copper, TiN and AuAl₂, and in an earlier test by 38 in VN."}, "notes": ["The spectrum is that of independent particles, without local fields or spin–orbit coupling. The free electrons' damping isn't calculated, but taken as 0.1 eV. The transitions between bands are smeared by 0.1 eV, and their lifetimes, which would smooth peaks and dips, are left out.", "A reflectance is a flat surface's at normal incidence, and the colour is that of its mirror reflection in daylight. They and ε are means over polarisations. The film is free-standing and has that mean ε, and the sunlight is AM1.5G. The sphere is far smaller than the wavelength, and a value for a range is a mean over photon energy.", "r²SCAN puts the filled d bands of Cu too high, so any transitions from them begin too low, in a true metal by some tenths of an eV. Correlation, which makes the electrons of a narrow f band heavier, is left out, so the real plasma energies are probably lower. r²SCAN misplaces the f levels of Pa, so the transitions from or to them are unreliable.", "The lowest plasmon is taken as the first energy at which ε₁ rises through zero with an ε₂ under 2, or under 5 if that zero is sharp. The strongest peak of energy loss can lie far higher. Over 8 eV ε₁ often grazes zero, so the plasmon can be many eV wide, and another zero could have counted. Its energy hasn't been tested against measurement.", "The remaining notes are on the crystal's structure and ground state.", "Few compounds of Pa have been made, so a missing competing phase is likelier than usual.", "DFT can miss strong correlation in the 5f bands of protactinium, so the real states at the Fermi level may be quite different."], "structure": {"cell": {"a": 3.862, "c": 18.164}, "sites": [["Pa", "4e", 0, 0, 0.1083], ["Cu", "4d", 0, 0.5, 0.25], ["P", "4c", 0, 0.5, 0], ["P", "4e", 0, 0, 0.3294]], "relaxed_in": "r²SCAN", "starting_structure": "a calculated one from the Open Quantum Materials Database"}, "values": {"unscreened_plasma_energy_of_free_electrons_eV": 2.95, "least_unscreened_plasma_energy_over_polarisations_eV": 1.32, "polarisation_of_plasmon_and_onset": "across c", "lowest_plasmon_eV": 17.96, "interband_onset_eV": null, "reflectance_percent": {"450 nm": 54, "550 nm": 54, "633 nm": 50, "650 nm": 49}, "permittivity_at_633_nm": {"ε1": 14, "ε2": 22}, "interband_ε2": {"0.5 eV": 55, "0.75 eV": 27, "1 eV": 22, "1.25 eV": 16, "1.5 eV": 18, "2 eV": 22, "3 eV": 18, "5 eV": 11}, "colour_CIELAB": {"L*": 78, "a*": -1, "b*": -1, "C*": 2}, "sunlight_absorbed_by_an_opaque_piece_percent": 48, "daylight_through_a_10_nm_film_percent": 18, "width_of_hyperbolic_range_eV": 0.0, "absorption_of_a_small_sphere_in_water_um2_per_um3": {"400 to 700 nm": 11, "700 to 1350 nm": 5.0}, "mean_interband_ε2_from_800_to_2500_nm": 24}, "ground_state": {"method": "r²SCAN", "program": "dft", "energy_above_hull_meV_per_atom": 42, "magnetic_order": "none"}, "notes_on_the_results": {"notes": ["The free electrons' plasma energy is 2.95 eV (3.5 across c and 1.3 along c). The plasmon is given for light polarised across c, where the crystal conducts best. That polarisation's ε₁ first rises through zero at 0.94 eV, but with an ε₂ of 20 that is too damped to count as a plasmon. The lowest zero that is sharp, or has little loss, is the plasmon at 17.96 eV.", "Up to 8 eV, the mean ε₂ of the transitions between bands has a local peak of 26 at 2.2 eV. For light polarised across c, the ε₂ of the transitions between bands is already over 1 at 0.3 eV, the lowest energy that is looked at, so no onset is given. A clear window, in which it stays under 1 just above the plasmon, is looked for only where the plasmon lies under 5 eV.", "The absorption of a small sphere of it in water has no strong, clear peak between 0.5 and 5 eV, but rises to 40 μm² per μm³ by 5 eV. The sphere's plasmon needs ε₁ near −3.5 and a small ε₂.", "From 4.64 eV to 6.38 eV, ε₁ is negative for one polarisation and positive for another, and that is the widest of several such stretches. But to count as hyperbolic it has to be larger in size than ε₂ in both, and no such range is 0.05 eV wide. Within that stretch it comes nearest at 5.84 eV, where ε is −2.4 + 8.7i across c and 3.1 + 11i along c."]}, "run_times": {"this_property": ["r²SCAN single point with independent-particle optics (8 atoms, 512 k-points, 109 bands, k·p interpolation between the k-points): 2.3 min on 4 vCPUs (Intel Xeon)."]}}